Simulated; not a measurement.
{"formula": "Na3AlF6", "space_group": "P2_1/c", "property": "relaxed structure and ground state", "method": {"name": "r²SCAN+D3", "program": "dft", "in_general": "The crystal is relaxed with density functional theory in a plane-wave PAW code, using r²SCAN+D3, with spin. That is r²SCAN, a meta-GGA functional, with the D3(BJ) correction for dispersion forces. DFT starts from a learned potential's guess (PET-MAD or PET-OMat) where that lies near the starting structure, and from the starting structure too where the guess goes far. A few collinear magnetic orders are tried wherever a moment survives, and the relaxation keeps the starting symmetry unless such an order lowers it. All this is at 0 K, for perfectly ordered crystals, without zero-point energy, spin–orbit coupling or a Hubbard U. D3 adds an attraction between pairs of atoms, whose strength goes by their elements and their numbers of neighbours. It is used with Becke–Johnson damping and without its three-body term. D4 has one, but its pair terms differ too, since they depend on charges and have other fitted numbers. In the binding between layers, chains or molecules, that difference outweighed the triples in about half of 38 crystals that we compared. For some elements the pairs' strength can change abruptly with the number of neighbours, which put steps of up to 75 meV per atom in the energies of their measured crystals as we scaled the cells. Such steps turned up with Cr, Mn, Fe, Co, Ni, Ge, Mo, Tc, Ru, Pd, In, Sn, W, Re, Tl and Pb, though seldom with some of them."}, "structure": {"cell": {"a": 5.32, "b": 5.561, "c": 9.292, "beta": 124.51}, "sites": [["Na", "2a", 0, 0, 0], ["Na", "4e", 0.2285, 0.0598, 0.7469], ["Al", "2d", 0.5, 0, 0.5], ["F", "4e", 0.1746, 0.1746, 0.4507], ["F", "4e", 0.2692, 0.7293, 0.4335], ["F", "4e", 0.3896, 0.0473, 0.2788]], "relaxed_in": "r²SCAN+D3", "starting_structure": "a measured one from the Crystallography Open Database", "before_relaxation": {"space_group": "P2_1/c", "cell": {"a": 5.405, "b": 5.593, "c": 9.448, "beta": 124.71}, "sites": [["Na", "2a", 0, 0, 0], ["Na", "4e", 0.2344, 0.052, 0.7482], ["Al", "2d", 0.5, 0, 0.5], ["F", "4e", 0.1785, 0.1765, 0.453], ["F", "4e", 0.2715, 0.7285, 0.4362], ["F", "4e", 0.3848, 0.0436, 0.2818]]}}, "values": {"volume_Å3_per_atom": 11.33, "density_g_per_cm3": 3.08, "formation_energy_eV_per_atom": -3.434, "band_gap_eV": 8.09, "least_direct_gap_eV": 8.16, "magnetic_order": "none"}, "measured": ["Measured at an unlisted temperature: a = 5.405 Å, b = 5.593 Å, c = 9.448 Å and β = 124.71° (Ross et al., Journal of Solid State Chemistry, 2003; COD 9012281). The relaxed volume is 3.5% smaller. In the measured cell, the relaxed fractional coordinates put every atom within 0.06 Å of its measured place."], "notes_on_the_results": {"notes": ["Relaxed Na₃AlF₆: space group P2_1/c, 20 atoms in the primitive cell, 11.33 Å³ per atom, 3.08 g/cm³", "Neighbours: Na1 has 6 F (2 at 2.20, 2 at 2.23 and 2 at 2.25 Å) [NaF₆ octahedron, angles 85 to 95°]. Na2 has 8 F at 2.26 to 2.80 Å [1 more F at 3.21 Å]. Al has 6 F (2 at 1.80, 2 at 1.81 and 2 at 1.82 Å) [AlF₆ octahedron]. F1 has 1 Al at 1.80 Å and 4 Na at 2.20 to 2.68 Å. F2 has 1 Al at 1.82 Å and 4 Na (3 at 2.25 to 2.48 and 1 at 2.80 Å). F3 has 1 Al at 1.81 Å and 3 Na (1 at 2.23, 1 at 2.26 and 1 at 2.30 Å). The shortest Na–Na distance is 3.09 Å and Na–Al 3.12 Å.", "Formation energy: −3.434 eV per atom, from bcc Na (space group Im-3m), fcc Al (space group Fm-3m) and F₂ molecules.", "Magnetism: no moments survive from a start with parallel spins.", "Band gap (r²SCAN+D3): 8.09 eV, indirect, from the zone-boundary point k = (0.5, 0, 0) to Γ. The least direct gap is 8.16 eV, at Γ. Here k is in the reciprocal axes of the conventional cell."]}, "run_times": {"this_calculation": ["r²SCAN+D3 single point (20 atoms, 36 k-points, spin-polarised): 20 s on 4 vCPUs (AMD EPYC).", "r²SCAN+D3 single point (20 atoms, 180 k-points): 6 s on 16 vCPUs (AMD EPYC).", "r²SCAN+D3 relaxation (20 atoms, 36 k-points, 5 steps): 8 s on 16 vCPUs (AMD EPYC).", "r²SCAN+D3 single point with band energies (20 atoms, 36 k-points, bands at 97 k-points): 10 s on 16 vCPUs (AMD EPYC).", "r²SCAN+D3 single point with band energies (20 atoms, 36 k-points, bands at 20 k-points): 17 s on 4 vCPUs (Intel Xeon).", "s-dftd3, D3 dispersion energies at several volumes (20 atoms): 1 s on 4 vCPUs (AMD EPYC).", "Together these used 8.9 vCPU-minutes."]}}